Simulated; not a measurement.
{"formula": "Ti2NiCu", "space_group": "P4/mmm", "property": "a calculation that gave no result", "of": {"calculation": "magnetocrystalline anisotropy", "settings": {"functional": "r2SCAN", "self-consistent": false}}, "method": {"name": "magnetocrystalline anisotropy, for the crystal as relaxed in r²SCAN", "program": "dft"}, "notes": ["The remaining notes are on the crystal's structure and ground state.", "r²SCAN can give a metal moments that are too large, or that the real one lacks, and can choose the wrong order."], "caution": "The crystal's structure or ground state is in some doubt; see the notes after the results.", "structure": {"cell": {"a": 2.967, "c": 6.298}, "sites": [["Ti", "2g", 0, 0, 0.2426], ["Ni", "1c", 0.5, 0.5, 0], ["Cu", "1d", 0.5, 0.5, 0.5]], "relaxed_in": "r²SCAN", "starting_structure": "a calculated one from the Materials Project"}, "ground_state": {"method": "r²SCAN", "program": "dft", "energy_above_hull_meV_per_atom": 76, "magnetic_order": "antiferromagnetic", "kind_of_order_is_decided_in_this_method": false}, "notes_on_the_results": {"notes": ["The anisotropy is not settled, since the spins' response to spin–orbit coupling could not be solved.", "The remaining notes are on the crystal's structure and ground state.", "Another structure of this formula, one from the Materials Project in space group Pmm2, lies 25 meV per atom below the crystal.", "The magnetic order is undecided, since the lowest states are too close to rank with confidence."]}, "run_times": {"this_calculation": ["r²SCAN single point with force-theorem magnetic anisotropy, stopped by an error (8 atoms, 507 k-points, spin-polarised): 48 s on 16 vCPUs (Intel Xeon)."]}}